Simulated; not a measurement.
{"formula": "Cs2CuCl4", "space_group": "Pnma", "property": "the elastic constants, and the bulk, shear and Young's moduli", "method": {"name": "small strains, starting from the crystal as relaxed in optB86b-vdW", "program": "VASP 6.6.1", "run_in": "optB86b-vdW", "as_run": ["VASP strained the relaxed crystal, in optB86b-vdW."], "in_general": "The cell is strained slightly along each independent direction, its atoms are relaxed, and the elastic constants are read from the stresses, in the ground state's own method and magnetic order. The moduli are Hill's means for a dense polycrystal at 0 K. They say how a perfect crystal gives at first, and nothing of when it yields or breaks. Our DFT code, VASP or ABINIT gives the forces and stresses, and our own scripts fit the constants to them. Outside our DFT code they also relax the atoms, and they correct VASP's stress for its cutoff."}, "notes": ["VASP strained the relaxed crystal, in optB86b-vdW."], "structure": {"cell": {"a": 9.707, "b": 7.495, "c": 12.215}, "sites": [["Cs", "4c", 0.01, 0.25, 0.169], ["Cs", "4c", 0.1312, 0.25, 0.6058], ["Cu", "4c", 0.2298, 0.25, 0.919], ["Cl", "4c", 0.0016, 0.25, 0.8777], ["Cl", "4c", 0.3501, 0.25, 0.0772], ["Cl", "8d", 0.208, 0.0191, 0.3579]], "relaxed_in": "optB86b-vdW", "starting_structure": "a measured one from the Crystallography Open Database"}, "values": {"bulk_modulus_in_GPa": 16, "shear_modulus_in_GPa": 5, "Young's_modulus_in_GPa": 15}, "notes_on_the_results": {"notes": ["Elastic constants in GPa (atoms relaxed under strains of about 1%, x along a and y in the plane of a and b): C₁₁ = 27.8, C₁₂ = 6.9, C₁₃ = 12.3, C₂₂ = 27.6, C₂₃ = 9.5, C₃₃ = 27.7, C₄₄ = 2.2, C₅₅ = 6.6, C₆₆ = 4.4.", "A polycrystal, by Hill's mean: bulk modulus 15.5 GPa, shear modulus 5.5 GPa, Young's modulus 14.7 GPa, Poisson's ratio 0.34."]}, "run_times": {"this_calculation": ["The learned potential PET-OMat, finite-difference Hessian to precondition DFT's relaxation, 7 runs (28 atoms): 11 s each on 4 vCPUs (Intel Xeon), summing to 77 s.", "VASP, optB86b-vdW relaxation in a fixed cell for the elastic constants, 7 runs (28 atoms, 240 k-points, spin-polarised): from 85 min (3 steps) to 3.2 h (5 steps) on 32 vCPUs, summing to 15 h.", "VASP, optB86b-vdW single point for the elastic constants (28 atoms, 240 k-points, spin-polarised): 46 min on 32 vCPUs (AMD EPYC).", "Together these used 512 vCPU-hours."]}}